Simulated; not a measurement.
{"formula": "Rb2Np2PuSe6", "space_group": "C2/m", "property": "Mössbauer parameters", "of": {"nucleus": "237Np"}, "method": {"name": "r²SCAN+rVV10", "program": "dft", "known_error": "In our tests its isomer shifts missed 6 measured ones by 6 mm/s on average, of a range of 92."}, "notes": ["The parameters are for atoms at rest. They are calculated with harder PAW data than usual. Velocities are for the γ ray of 59.54 keV. The coupling is eQVzz, for the ground level's tabulated quadrupole moment Q of +3886 mb (Stone, IAEA, INDC(NDS)-0833, 2021).", "The isomer shift is against NpAl₂, from the density at the nucleus by a straight line that is fitted to the measured shifts of 6 sites. So few sites, of which only one is in a metal, make the known error itself unsure. The one of Np(VI) was missed by 16 mm/s when it was left out of the fit. We haven't compared this nucleus's calculated couplings with measured ones.", "Spin–orbit coupling is left out, which can move the gradients at and beside Np and Pu. In our tests it moved some heavy elements' by next to nothing, and Bi's in Bi₂Se₃ by over half.", "The gradients are those of the magnetic state, whose order, uneven filling of the orbitals or slight distortion can give a site a gradient or an asymmetry that the structure's symmetry forbids.", "The remaining notes are on the crystal's structure and ground state.", "A partly filled 5f shell has several states in r²SCAN, and a calculation can end in one that is up to 0.1 eV per atom above the lowest, with another gap and another ranking of the magnetic orders.", "The ground state's moments on neptunium and plutonium are the spins alone, without the orbital moments that spin–orbit coupling brings. The real moments on neptunium and plutonium, and their order, may be quite different, or they may vanish.", "r²SCAN+rVV10 can give a metal moments that are too large, or that the real one lacks, and can choose the wrong order."], "values": {"sites": {"Np": {"isomer_shift_mm_per_s": 15, "quadrupole_coupling_mm_per_s": null}}}, "structure": {"cell": {"a": 7.33, "b": 12.65, "c": 8.371, "beta": 106.83}, "sites": [["Rb", "4g", 0, 0.167, 0], ["Np", "4h", 0, 0.3334, 0.5], ["Pu", "2c", 0, 0, 0.5], ["Se", "4i", 0.266, 0, 0.305], ["Se", "8j", 0.2319, 0.165, 0.6955]], "relaxed_in": "r²SCAN+rVV10", "starting_structure": "a calculated one from the Alexandria database"}, "ground_state": {"method": "r²SCAN+rVV10", "program": "dft", "energy_above_hull_meV_per_atom": 7, "magnetic_order": "antiferromagnetic"}, "notes_on_the_results": {"notes": ["At Np the calculation gives a quadrupole coupling eQVzz of +25.49 mm/s, from Vzz = +13.0 at 54° to its shortest bond (to Se) and η = 0.09, with Vzz in 10²¹ V/m².", "No quadrupole coupling is given as a value, since the f shell may be partly filled, and this calculation can't be relied on for which of its orbitals are filled.", "No hyperfine field is given, since at Np it usually comes mostly from the 5f electrons' orbital moment, which needs spin–orbit coupling.", "The remaining notes are on the crystal's structure and ground state.", "r²SCAN puts the filled 5f levels of neptunium and plutonium too high and the empty ones too low, which can close a gap."]}, "run_times": {"this_property": ["r²SCAN+rVV10 single point with electric field gradients, with its SCF unconverged, 2 runs (44 atoms, spin-polarised, 800 eV cutoff): 38 min (48 k-points) and 64 min (80 k-points) on 32 vCPUs (Intel Xeon).", "r²SCAN+rVV10 single point with electric field gradients, 2 runs (44 atoms, spin-polarised, 800 eV cutoff): 62 min (48 k-points) and 1.9 h (80 k-points) on 32 vCPUs (Intel Xeon).", "Together these used 147 vCPU-hours."]}}